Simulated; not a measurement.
{"series": "Ions by the loss of X from Si(CH2SiMe3)X3, in the gas", "what_changes": "the ligand X", "about": "These values are gathered from the members' own records, and the series may have further members that aren't given here. A pair of members is compared in the methods that have both. The methods disagree on it if two put it in opposite orders, each by more than any stated margin, and it's otherwise too close to tell if one is within that margin. Signs are counted likewise. A percentage is null where the mean size is within the margin. Agreement between methods doesn't show that they're right.", "quantities": [{"quantity": "the threshold at 0 K of dissociative attachment, with the electron on what is lost, in eV", "methods_and_checks": ["A threshold is the least energy that an electron has to bring for the parts at rest, with no barrier or resonance calculated, and a negative one means that the step gives out energy. Single points in PySCF, in a triple-zeta basis with diffuse functions (quadruple zeta for CCSD(T)), on ωB97X-D3(BJ) structures, with a shared spin–orbit shift and, unless the value is vertical, zero-point energy. A member may never have been made. Each ion has the lowest form that any start reached. Other isomers weren't searched for, and may lie lower. Thresholds of attachment aren't checked against measurements."], "members": [{"member": "e⁻ + SiH3(CH2SiMe3) → SiH2(CH2SiMe3) + H⁻ (X = H)", "ωB97M-V": 3.16, "PBE0-D3(BJ)": 3.1, "r²SCAN-D4": 3.02, "B2GP-PLYP-D3(BJ)": 3.3, "CCSD(T)": 3.18}, {"member": "e⁻ + Si(CH2SiMe3)F3 → Si(CH2SiMe3)F2 + F⁻ (X = F)", "ωB97M-V": 3.73, "PBE0-D3(BJ)": 3.54, "r²SCAN-D4": 3.58, "B2GP-PLYP-D3(BJ)": 3.62, "CCSD(T)": 3.75}, {"member": "e⁻ + Si(CH2SiMe3)Cl3 → Si(CH2SiMe3)Cl2 + Cl⁻ (X = Cl)", "ωB97M-V": 1.28, "PBE0-D3(BJ)": 1.14, "r²SCAN-D4": 1.08, "B2GP-PLYP-D3(BJ)": 1.2, "CCSD(T)": 1.26}, {"member": "e⁻ + Si(CH2SiMe3)(OMe)3 → Si(CH2SiMe3)(OMe)2 + OCH3⁻ (X = OMe, methoxo)", "ωB97M-V": 3.8, "PBE0-D3(BJ)": 3.54, "r²SCAN-D4": 3.48, "B2GP-PLYP-D3(BJ)": 3.72}], "agreement": {"margin": 0.05, "all methods": {"on_each_member's_sign": {"agree": 4, "disagree": 0}, "on_each_pair's_order": {"agree": 5, "disagree": 1}}, "PBE0-D3(BJ) against ωB97M-V": {"on_each_member's_sign": {"agree": 4, "disagree": 0}, "on_each_pair's_order": {"agree": 5, "disagree": 0, "too_close_to_tell": 1}, "mean_difference": -0.162, "mean_absolute_difference_as_percent_of_the_mean_size": 5.4, "mean_absolute_difference_in_changes_between_members_as_percent_of_their_mean_size": 8.0}, "r²SCAN-D4 against ωB97M-V": {"on_each_member's_sign": {"agree": 4, "disagree": 0}, "on_each_pair's_order": {"agree": 5, "disagree": 1}, "mean_difference": -0.202, "mean_absolute_difference_as_percent_of_the_mean_size": 6.8, "mean_absolute_difference_in_changes_between_members_as_percent_of_their_mean_size": 7.3}, "B2GP-PLYP-D3(BJ) against ωB97M-V": {"on_each_member's_sign": {"agree": 4, "disagree": 0}, "on_each_pair's_order": {"agree": 6, "disagree": 0}, "mean_difference": -0.0325, "mean_absolute_difference_as_percent_of_the_mean_size": 3.4, "mean_absolute_difference_in_changes_between_members_as_percent_of_their_mean_size": 9.2}, "CCSD(T) against ωB97M-V": {"on_each_member's_sign": {"agree": 3, "disagree": 0}, "on_each_pair's_order": {"agree": 3, "disagree": 0}, "mean_difference": 0.00667, "mean_absolute_difference_as_percent_of_the_mean_size": 0.7, "mean_absolute_difference_in_changes_between_members_as_percent_of_their_mean_size": 1.6}}}, {"quantity": "the threshold at 0 K of dissociative ionisation, in eV", "methods_and_checks": ["A threshold is the least energy that an electron has to bring for the parts at rest, with no barrier or resonance calculated, and a negative one means that the step gives out energy. Single points in PySCF, in a triple-zeta basis with diffuse functions (quadruple zeta for CCSD(T)), on ωB97X-D3(BJ) structures, with a shared spin–orbit shift and, unless the value is vertical, zero-point energy. A member may never have been made. Each ion has the lowest form that any start reached. Other isomers weren't searched for, and may lie lower. The check that follows covers only the members that are marked as within it. On 16 measured thresholds of dissociative ionisation (of halomethanes, three hydrides and three carbonyls), ωB97M-V is off by a mean of 0.25 eV (2.1%), which passes the limit of 3% that was set beforehand, as do its trends."], "members": [{"member": "e⁻ + SiH3(CH2SiMe3) → SiH2(CH2SiMe3)⁺ (rearranged) + H + 2 e⁻ (X = H)", "note": "SiH2(CH2SiMe3)⁺ has 1 stretched or broken Si–C bond (2.97 Å) and 1 new Si–C contact at a bonding distance (1.88 Å). So this value isn't comparable with an intact ion's.", "ωB97M-V": 9.91, "PBE0-D3(BJ)": 9.82, "r²SCAN-D4": 9.89, "B2GP-PLYP-D3(BJ)": 9.89, "CCSD(T)": 10.08}, {"member": "e⁻ + Si(CH2SiMe3)F3 → Si(CH2SiMe3)F2⁺ (rearranged) + F + 2 e⁻ (X = F)", "note": "Si(CH2SiMe3)F2⁺ has 1 stretched or broken Si–C bond (4.09 Å), 1 new Si–C contact at a bonding distance (1.82 Å) and 1 new Si–F contact at a bonding distance (1.87 Å). So this value isn't comparable with an intact ion's.", "ωB97M-V": 12.44, "PBE0-D3(BJ)": 12.35, "r²SCAN-D4": 12.5, "B2GP-PLYP-D3(BJ)": 12.52, "CCSD(T)": 12.68}, {"member": "e⁻ + Si(CH2SiMe3)Cl3 → Si(CH2SiMe3)Cl2⁺ + Cl + 2 e⁻ (X = Cl)", "ωB97M-V": 11.44, "PBE0-D3(BJ)": 11.39, "r²SCAN-D4": 11.41, "B2GP-PLYP-D3(BJ)": 11.39, "CCSD(T)": 11.5}, {"member": "e⁻ + Si(CH2SiMe3)(OMe)3 → Si(CH2SiMe3)(OMe)2⁺ + OCH3 + 2 e⁻ (X = OMe, methoxo)", "ωB97M-V": 10.69, "PBE0-D3(BJ)": 10.52, "r²SCAN-D4": 10.53, "B2GP-PLYP-D3(BJ)": 10.72}], "agreement": {"margin": 0.05, "all methods": {"on_each_member's_sign": {"agree": 4, "disagree": 0}, "on_each_pair's_order": {"agree": 6, "disagree": 0}}, "PBE0-D3(BJ) against ωB97M-V": {"on_each_member's_sign": {"agree": 4, "disagree": 0}, "on_each_pair's_order": {"agree": 6, "disagree": 0}, "mean_difference": -0.1, "mean_absolute_difference_as_percent_of_the_mean_size": 0.9, "mean_absolute_difference_in_changes_between_members_as_percent_of_their_mean_size": 4.3}, "r²SCAN-D4 against ωB97M-V": {"on_each_member's_sign": {"agree": 4, "disagree": 0}, "on_each_pair's_order": {"agree": 6, "disagree": 0}, "mean_difference": -0.0375, "mean_absolute_difference_as_percent_of_the_mean_size": 0.6, "mean_absolute_difference_in_changes_between_members_as_percent_of_their_mean_size": 8.0}, "B2GP-PLYP-D3(BJ) against ωB97M-V": {"on_each_member's_sign": {"agree": 4, "disagree": 0}, "on_each_pair's_order": {"agree": 6, "disagree": 0}, "mean_difference": 0.01, "mean_absolute_difference_as_percent_of_the_mean_size": 0.4, "mean_absolute_difference_in_changes_between_members_as_percent_of_their_mean_size": 5.3}, "CCSD(T) against ωB97M-V": {"on_each_member's_sign": {"agree": 3, "disagree": 0}, "on_each_pair's_order": {"agree": 3, "disagree": 0}, "mean_difference": 0.157, "mean_absolute_difference_as_percent_of_the_mean_size": 1.4, "mean_absolute_difference_in_changes_between_members_as_percent_of_their_mean_size": 7.1}}}, {"quantity": "the threshold at 0 K of dissociative attachment, with the electron on what remains, in eV", "methods_and_checks": ["A threshold is the least energy that an electron has to bring for the parts at rest, with no barrier or resonance calculated, and a negative one means that the step gives out energy. Single points in PySCF, in a triple-zeta basis with diffuse functions (quadruple zeta for CCSD(T)), on ωB97X-D3(BJ) structures, with a shared spin–orbit shift and, unless the value is vertical, zero-point energy. A member may never have been made. Each ion has the lowest form that any start reached. Other isomers weren't searched for, and may lie lower. Thresholds of attachment aren't checked against measurements."], "members": [{"member": "e⁻ + SiH3(CH2SiMe3) → SiH2(CH2SiMe3)⁻ + H (X = H)", "ωB97M-V": 2.56, "PBE0-D3(BJ)": 2.51, "r²SCAN-D4": 2.55, "B2GP-PLYP-D3(BJ)": 2.64, "CCSD(T)": 2.57}, {"member": "e⁻ + Si(CH2SiMe3)F3 → Si(CH2SiMe3)F2⁻ + F (X = F)", "ωB97M-V": 5.23, "PBE0-D3(BJ)": 5.19, "r²SCAN-D4": 5.37, "B2GP-PLYP-D3(BJ)": 5.35, "CCSD(T)": 5.34}, {"member": "e⁻ + Si(CH2SiMe3)Cl3 → Si(CH2SiMe3)Cl2⁻ + Cl (X = Cl)", "ωB97M-V": 2.54, "PBE0-D3(BJ)": 2.59, "r²SCAN-D4": 2.64, "B2GP-PLYP-D3(BJ)": 2.56, "CCSD(T)": 2.51}, {"member": "e⁻ + Si(CH2SiMe3)(OMe)3 → Si(CH2SiMe3)(OMe)2⁻ + OCH3 (X = OMe, methoxo)", "ωB97M-V": 3.87, "PBE0-D3(BJ)": 3.76, "r²SCAN-D4": 3.77, "B2GP-PLYP-D3(BJ)": 4.03}], "agreement": {"margin": 0.05, "all methods": {"on_each_member's_sign": {"agree": 4, "disagree": 0}, "on_each_pair's_order": {"agree": 5, "disagree": 1}}, "PBE0-D3(BJ) against ωB97M-V": {"on_each_member's_sign": {"agree": 4, "disagree": 0}, "on_each_pair's_order": {"agree": 5, "disagree": 0, "too_close_to_tell": 1}, "mean_difference": -0.0375, "mean_absolute_difference_as_percent_of_the_mean_size": 1.8, "mean_absolute_difference_in_changes_between_members_as_percent_of_their_mean_size": 5.2}, "r²SCAN-D4 against ωB97M-V": {"on_each_member's_sign": {"agree": 4, "disagree": 0}, "on_each_pair's_order": {"agree": 5, "disagree": 0, "too_close_to_tell": 1}, "mean_difference": 0.0325, "mean_absolute_difference_as_percent_of_the_mean_size": 2.5, "mean_absolute_difference_in_changes_between_members_as_percent_of_their_mean_size": 8.8}, "B2GP-PLYP-D3(BJ) against ωB97M-V": {"on_each_member's_sign": {"agree": 4, "disagree": 0}, "on_each_pair's_order": {"agree": 5, "disagree": 0, "too_close_to_tell": 1}, "mean_difference": 0.095, "mean_absolute_difference_as_percent_of_the_mean_size": 2.7, "mean_absolute_difference_in_changes_between_members_as_percent_of_their_mean_size": 4.9}, "CCSD(T) against ωB97M-V": {"on_each_member's_sign": {"agree": 3, "disagree": 0}, "on_each_pair's_order": {"agree": 2, "disagree": 0, "too_close_to_tell": 1}, "mean_difference": 0.03, "mean_absolute_difference_as_percent_of_the_mean_size": 1.5, "mean_absolute_difference_in_changes_between_members_as_percent_of_their_mean_size": 5.2}}}]}